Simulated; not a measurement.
{"defect": "interstitial O", "place": "0.4 Å into the monolayer MoS₂ from interface 1, monolayer MoS₂ under amorphous Al₂O₃", "stack": "amorphous Al₂O₃ on monolayer MoS₂", "series": ["interstitial O in a stack of amorphous Al₂O₃ on monolayer MoS₂, by its depth at interface 1, monolayer MoS₂ under amorphous Al₂O₃"], "model": "The clean cell has 210 atoms and is 12.7 × 11.0 Å in the plane. It repeats 6 Å of monolayer MoS₂ and 13 Å of amorphous Al₂O₃, with no vacuum. The periodic stack alternates unstrained monolayer MoS₂ with amorphous Al₂O₃, whose outermost O atoms are 11 Å apart, across van der Waals gaps. The oxide's faces have 2.9 hydroxyl groups per nm². The oxide was melted and quenched alone, between flat walls, on the learned potential NEP89, and then annealed on the learned potential PET-MAD, while a restraint kept the film from polarising along the normal. This one was chosen from 8 that r²SCAN+rVV10 relaxed, by their energies, gaps, built-in fields and odd coordinations. r²SCAN+rVV10 aged it by keeping whichever of 168 local disturbances lowered it, and relaxed its atoms and its period. It is one model of many possible local structures. The disorder of so small a cell leaves a built-in field of about 0.4 V/nm in the film, in HSE06, which shifts its levels with depth.", "method": "Plane-wave PAW DFT in our DFT code, with waves that fade out about a cutoff of 510 eV and end at 561, the one k-point (¼, ¼, ¼) and 0.01 eV of Gaussian smearing. The meta-GGA r²SCAN and the screened hybrid HSE06 each relaxed all the atoms, at a fixed lattice. In this stack r²SCAN has rVV10 and HSE06 has D3(BJ), and the others have no dispersion. In the model that corrects for periodic images, the sheet has its bulk crystal's permittivities over one layer's spacing, and a further 0.6 Å of vacuum, with smoothed edges, parts it from the insulator on each side. That width was fitted to the far atoms' potentials in 58 charged states of such stacks with glasses, and in five with h-BN. The learned potential PET-MAD, which knows no charge, relaxed 74 starts near this site and proposed 28 forms. Rough neutral single points, and then the relaxed states' orbitals, suggested which charges could be stable with the Fermi level between about -0.2 and 2.4 eV on HSE06's scale below. No charge past ±4 was tried, nor past ±2 in a cell that differs from the clean one only by an O atom or an added H. r²SCAN relaxed the likeliest forms, and some that were built by rule, with the charge +2, +1, 0, −1 or −2. In each charge that it held, it also relaxed any new form among the lowest two that another learned potential found from those forms and 32 or more distortions. That search had two rounds, whose starts and forms are counted together, repeats included. The second had more and other distortions, and handed up to twice as many forms to r²SCAN. HSE06 relaxed the lowest of them and further starts, with the charge +1, 0, −1 or −2. Each charge's lowest state was then solved again, in every functional, with a free spin and a search for lower electronic states. A charge counts only if it stays at the defect. Its periodic images are removed by this study's own solution of Komsa and Pasquarello's model, with a Gaussian charge and a fitted dipole between layers of calculated permittivity, lined up at the far atoms. As a check, HSE06 relaxed each state again in a cell of twice the area, without that search. A layer's band edges are calculated apart, in the same functional on a k-mesh, and lined up by the potential at its inner atoms. They are the bulk material's, and lack a thin layer's confinement, though a monolayer's are those of the lone sheet. A crystal's have r²SCAN's shift from spin–orbit coupling, which nothing else has, and a glass's lie in the tails of its bands. No energy has vibrations or temperature.", "known_errors": "Against 10 measured levels of dangling bonds at Si and SiC under SiO₂, HSE06 was 0.58 eV off on average (28% of the gap). That failed our check, as it did no better between like cases than predicting no change. On Si its +1/0 levels were on average 0.31 eV too low (28%), and its 0/−1 levels 0.13 eV too high (12%). On SiC those of a C adatom over a second-layer C, which may not be the measured centre, were 2.01 eV too high (62%). Against 46 measured levels of main-group defects in bulk crystals, placed in the middle of such stacks' channels, HSE06 gave a value for 43, and was 0.13 eV off on average (7% of the gap). That missed our marks, but beat predicting no change between like cases. Against 24 measured levels of transition metals placed likewise, HSE06 was 0.18 eV off on average (13% of the gap). That passed our check. Against 9 measured levels in insulators, which are less surely assigned, HSE06 gave a value for 7, and was 0.54 eV off on average (8% of the insulator's calculated gap), mostly too low. That missed our marks, but beat predicting no change between like cases. Against 36 measured valence offsets at insulators, HSE06 was 0.73 eV off on average (36% of their size), mostly too low. That missed our marks, but beat predicting no change between like cases. HSE06's isotropic hyperfine couplings were a median of 22% from 9 measured ones. That missed our marks, but beat predicting no change between like cases. This stack's HSE06 barrier for holes from MoS₂ into amorphous Al₂O₃, as a mean over its interfaces, is 2.48 eV (75%) under one laboratory's measurement, which was probably on sapphire. A 4×4 k-mesh moved r²SCAN's formation energies of seven defects by up to 0.03 eV (about 1%) in a stack on Si that is 12 Å wide, and a Si vacancy's by 0.18 eV (about 5%) in one of 11 Å. The search for forms had one round unless the method says two, and it can miss a lower one, above all in a glass. After one round, a harder search put some charge over 0.1 eV lower in r²SCAN in 18 of 70 random defects, by 0.55 eV on average (19% of those formation energies) and up to 1.3. After two, a third round did so in 8 of 50 others, by 0.47 eV on average (23% of those formation energies) and up to 1.0. A state with fewer than two unpaired electrons had our DFT code's light search for lower electronic states, and its standard one lowered none of 180 such states. In 139 defects, VASP's r²SCAN levels on the same structures differed by 0.02 eV on average (0.8% of the first layer's HSE06 gap).", "notes": ["In HSE06's charge 0 the whole sheet has slid along the film, as only so small a cell allows. That is in its energy.", "In HSE06's charge −1 and −2 one of the stack's own H atoms has left its bond (O146–H205), which makes another defect. Its energy and levels include that reaction.", "In HSE06's charge 0, −1 and −2 the added atom has pushed one of the stack's own over 2 Å away. The place given is the added atom's, and the trap may lie several Å from it.", "In HSE06's charge 0 the atoms that have moved or rebonded reach nearly or right across the cell, so that form may need its own periodic images. A cell of twice the area gave no check of it.", "In charge −1 it lies 1.2 Å into the amorphous Al₂O₃ from interface 1, monolayer MoS₂ under amorphous Al₂O₃.", "In charge −2 it lies 1.3 Å into the amorphous Al₂O₃ from interface 1, monolayer MoS₂ under amorphous Al₂O₃.", "At a level outside the gap of monolayer MoS₂, one of the two charges would in time give its carrier to those bands. It stays at the defect here, since this thin cell's gap is wider or its own atoms hold it."], "conventions": "Edges, levels and orbitals count from each functional's own valence edge of monolayer MoS₂, where that layer comes nearest to the defect. A formation energy has the Fermi level there, and exchanges atoms with O₂ molecules. Atoms keep their numbers in the clean stack. The near atoms' places count from the defect's centre, with z across the layers. Each is at its periodic image nearest that, so a bond may cross the cell's edge. An IAO charge is an atom's charge in our DFT code's intrinsic atomic orbitals. A distortion leaves out any shift of the whole sheet against the film.", "band_edges_eV": {"HSE06": {"monolayer MoS₂": {"valence": 0.0, "conduction": 2.12}, "amorphous Al₂O₃": {"valence": -0.54, "conduction": 4.9}}, "HISS": {"monolayer MoS₂": {"valence": 0.0, "conduction": 2.14}, "amorphous Al₂O₃": {"valence": -1.05, "conduction": 5.45}}, "TASK": {"monolayer MoS₂": {"valence": 0.0, "conduction": 1.76}, "amorphous Al₂O₃": {"valence": -0.03, "conduction": 6.09}}, "r²SCAN": {"monolayer MoS₂": {"valence": 0.0, "conduction": 1.73}, "amorphous Al₂O₃": {"valence": -0.01, "conduction": 4.28}}}, "lowest held charges as the Fermi level rises through the gap of monolayer MoS₂": {"HSE06": ["0"], "HISS": ["0"], "TASK": ["0"], "r²SCAN": ["0"]}, "charge_transition_levels": [{"charges": "0/−1", "eV": {"HSE06": 3.3, "HISS": 3.64, "TASK": 3.1, "r²SCAN": 2.57}, "against monolayer MoS₂": {"over the conduction edge": ["HSE06", "HISS", "TASK", "r²SCAN"]}, "in_HSE06": {"both_charges_can_be_the_lowest": false, "note": "The two charges differ in their bonds, so the distortion and any relaxation energy include that rebonding, which may have a barrier.", "from the edges of monolayer MoS₂, eV": {"over_valence": 3.3, "under_conduction": -1.18}, "from the edges of amorphous Al₂O₃, eV": {"over_valence": 3.84, "under_conduction": 1.6}}}, {"charges": "0/−2", "eV": {"HSE06": 2.34, "HISS": 2.51, "TASK": 2.25, "r²SCAN": 1.87}, "against monolayer MoS₂": {"over the conduction edge": ["HSE06", "HISS", "TASK", "r²SCAN"]}, "in_HSE06": {"both_charges_can_be_the_lowest": true, "note": "The two charges differ in their bonds, so the distortion and any relaxation energy include that rebonding, which may have a barrier.", "from the edges of monolayer MoS₂, eV": {"over_valence": 2.34, "under_conduction": -0.22}, "from the edges of amorphous Al₂O₃, eV": {"over_valence": 2.87, "under_conduction": 2.57}}}, {"charges": "−1/−2", "eV": {"HSE06": 1.37, "HISS": 1.37, "TASK": 1.41, "r²SCAN": 1.17}, "against monolayer MoS₂": {"in the gap": ["HSE06", "HISS", "TASK", "r²SCAN"]}, "in_HSE06": {"both_charges_can_be_the_lowest": false, "mass_weighted_distortion_angstrom_root_u": 4.4, "note": "The two charges differ in their bonds, so the distortion and any relaxation energy include that rebonding, which may have a barrier.", "from the edges of monolayer MoS₂, eV": {"over_valence": 1.37, "under_conduction": 0.75}, "from the edges of amorphous Al₂O₃, eV": {"over_valence": 1.9, "under_conduction": 3.53}, "at the fixed atoms of charge −2": {"vertical_level_eV": 0.45, "relaxation_energy_eV": 0.92}, "eV in a cell of twice the area": 1.47}}], "U = E(q+1) + E(q−1) − 2E(q), in eV, by q": {"−1": {"HSE06": -1.94, "HISS": -2.27, "TASK": -1.69, "r²SCAN": -1.4}}, "charge_states": [{"charge": "0", "formation_energy_eV": {"HSE06": -0.44, "HISS": -0.33, "r²SCAN": -0.5}, "in_HSE06": {"net_spin_moment_mu_B": 0, "atoms": [{"atom": "O211", "bonds_angstrom": {"S4": 1.466}, "iao_charge": -0.82}], "new_bonds_angstrom": {"S4–O211": 1.47}, "largest_move_of_a_host_atom_angstrom": {"within 5 Å": 3.2, "beyond": 3.18}, "included_correction_for_periodic_images_eV": -0.01, "near_atoms_angstrom": {"O211": [0.0, 0.0, 0.0], "S4": [0.02, 0.05, -1.47], "H205": [-1.29, -0.15, 1.15], "O146": [-1.26, -0.11, 2.12], "Al90": [0.5, 0.53, 2.47], "O134": [1.95, -0.43, 2.03], "O152": [0.83, 2.14, 1.98], "S2": [1.58, -2.64, -1.26], "S30": [-1.57, -2.66, -1.28], "S33": [-3.13, 0.06, -1.27], "Mo41": [-1.61, -0.87, -2.86], "Mo9": [1.65, -0.87, -2.86], "S10": [3.17, 0.06, -1.26], "Mo12": [0.01, 1.95, -2.83], "S13": [1.59, 2.8, -1.24], "S43": [-1.56, 2.82, -1.26], "Al82": [2.29, -2.12, 2.4]}}, "higher_forms_without_the_electronic_search": {"r²SCAN": [{"eV_higher": 0.46, "net_spin_moment_mu_B": 0, "new_bonds_angstrom": {"S4–O211": 1.46}}, {"eV_higher": 1.23, "net_spin_moment_mu_B": 0, "new_bonds_angstrom": {"Mo42–O211": 2.14, "S43–O211": 1.58}, "broken_bonds_angstrom": {"Mo42–S43": 3.06}}, {"eV_higher": 1.33, "net_spin_moment_mu_B": 0, "new_bonds_angstrom": {"S4–O211": 1.56, "Mo9–O211": 2.1}}, {"eV_higher": 1.39, "net_spin_moment_mu_B": 0, "new_bonds_angstrom": {"S4–O211": 1.57, "Mo12–O211": 2.14}, "broken_bonds_angstrom": {"S4–Mo12": 3.03}}, {"eV_higher": 1.45, "net_spin_moment_mu_B": 0, "new_bonds_angstrom": {"Mo12–O211": 2.14, "S43–O211": 1.56}, "broken_bonds_angstrom": {"Mo12–S43": 3.02}}, {"eV_higher": 1.59, "net_spin_moment_mu_B": 0, "new_bonds_angstrom": {"Al82–O137": 2.25, "Al82–O211": 1.86, "Al90–O211": 1.95, "Al99–O135": 2.02, "O134–O211": 1.5}, "broken_bonds_angstrom": {"Al82–O134": 2.73}}]}}, {"charge": "−1", "formation_energy_eV": {"HSE06": 2.86, "HISS": 3.32, "r²SCAN": 2.07}, "in_HSE06": {"net_spin_moment_mu_B": 1, "atoms": [{"atom": "O211", "bonds_angstrom": {"H205": 0.964, "Al82": 1.913}, "bond_angles_degrees": [125.4], "iao_charge": -0.56}, {"atom": "O136", "bonds_angstrom": {"Al64": 1.741, "Al82": 1.771}, "bond_angles_degrees": [118.1], "iao_charge": -0.78, "iao_charge_in_the_clean_stack": -0.96}, {"atom": "O146", "bonds_angstrom": {"Al85": 1.72, "Al90": 1.754}, "bond_angles_degrees": [137.0], "iao_charge": -0.95, "iao_charge_in_the_clean_stack": -0.78}, {"atom": "H205", "bonds_angstrom": {"O211": 0.964}, "iao_charge": 0.4, "iao_charge_in_the_clean_stack": 0.39}], "new_bonds_angstrom": {"Al82–O211": 1.91, "H205–O211": 0.96}, "broken_bonds_angstrom": {"O146–H205": 2.94}, "largest_move_of_a_host_atom_angstrom": {"within 5 Å": 3.12, "beyond": 0.15}, "hirshfeld_spins": {"O211": 0.53, "O136": 0.38}, "hyperfine_couplings_MHz": [{"atom": "O211", "isotope": "O-17", "isotropic": -49.4, "principal_values": [-244.7, 48.0, 48.5]}, {"atom": "O136", "isotope": "O-17", "isotropic": -65.7, "principal_values": [-200.4, 1.2, 2.0]}, {"atom": "H205", "isotope": "H-1", "isotropic": -40.9, "principal_values": [-87.8, -53.1, 18.1]}, {"atom": "O146", "isotope": "O-17", "isotropic": -9.6, "principal_values": [-30.9, 1.1, 1.2]}], "localised_orbitals": [{"eV": 2.63, "spin": "down", "filling": 0.0, "share_on_the_near_atoms": 0.93, "largest_shares": {"O211": 0.45, "O136": 0.34}}], "included_correction_for_periodic_images_eV": 0.13, "near_atoms_angstrom": {"S43": [-0.27, 0.8, -1.09], "O211": [-0.12, -1.67, 1.63], "O134": [1.55, 0.3, 1.94], "S4": [1.31, -1.91, -1.11], "O146": [-1.65, 0.58, 1.96], "Al90": [-0.04, 1.15, 2.37], "S33": [-1.87, -1.95, -1.08], "Mo12": [1.31, -0.1, -2.65], "H205": [-0.79, -2.24, 2.03], "Al82": [1.66, -1.44, 2.27], "S13": [2.9, 0.8, -1.11], "O152": [0.4, 2.77, 1.92], "O136": [1.56, -3.04, 1.51], "Mo41": [-0.28, -2.85, -2.63], "Al85": [-2.92, -0.27, 2.75], "S30": [-0.28, -4.69, -1.09], "Mo9": [2.89, -2.84, -2.61], "S10": [4.49, -1.93, -1.09], "Al64": [1.3, -4.42, 2.53], "S2": [2.9, -4.69, -1.09]}}, "change of HSE06's formation energy in a cell of twice the area, eV": -0.02, "higher_forms_without_the_electronic_search": {"HSE06": [{"eV_higher": 0.11, "net_spin_moment_mu_B": 1, "new_bonds_angstrom": {"Al82–O211": 1.86, "Al90–O211": 1.86, "H205–O211": 0.96}, "broken_bonds_angstrom": {"O146–H205": 2.74}}]}}, {"charge": "−2", "formation_energy_eV": {"HSE06": 4.23, "HISS": 4.69, "r²SCAN": 3.24}, "in_HSE06": {"net_spin_moment_mu_B": 0, "atoms": [{"atom": "O211", "bonds_angstrom": {"H205": 0.955, "Al82": 1.852, "Al90": 2.014}, "bond_angles_degrees": [98.7, 125.6, 128.2], "iao_charge": -0.82}, {"atom": "O146", "bonds_angstrom": {"Al85": 1.705, "Al90": 1.8}, "bond_angles_degrees": [127.1], "iao_charge": -0.98, "iao_charge_in_the_clean_stack": -0.78}, {"atom": "H205", "bonds_angstrom": {"O211": 0.955}, "iao_charge": 0.37, "iao_charge_in_the_clean_stack": 0.39}], "new_bonds_angstrom": {"Al82–O211": 1.85, "Al90–O211": 2.01, "H205–O211": 0.96}, "broken_bonds_angstrom": {"O146–H205": 2.67}, "largest_move_of_a_host_atom_angstrom": {"within 5 Å": 2.45, "beyond": 0.24}, "included_correction_for_periodic_images_eV": 0.52, "near_atoms_angstrom": {"S43": [-0.22, 0.81, -1.02], "O211": [-0.17, -1.04, 1.75], "Al90": [-0.13, 0.92, 2.22], "O134": [1.68, 0.32, 1.87], "S4": [1.35, -1.9, -1.04], "H205": [-0.93, -1.61, 1.79], "S33": [-1.82, -1.94, -1.02], "O146": [-1.91, 0.87, 1.98], "Mo12": [1.36, -0.1, -2.59], "Al82": [1.59, -1.46, 2.17], "O152": [0.37, 2.61, 1.83], "S13": [2.94, 0.82, -1.05], "Mo41": [-0.23, -2.84, -2.56], "Al85": [-3.02, -0.2, 2.72], "S30": [-0.23, -4.68, -1.04], "Mo9": [2.94, -2.83, -2.55], "S10": [4.53, -1.92, -1.03], "S2": [2.95, -4.68, -1.03]}}, "change of HSE06's formation energy in a cell of twice the area, eV": 0.08, "higher_forms_without_the_electronic_search": {"r²SCAN": [{"eV_higher": 0.31, "net_spin_moment_mu_B": 0, "new_bonds_angstrom": {"S43–O211": 1.52, "Al90–O211": 2.02}}, {"eV_higher": 0.34, "net_spin_moment_mu_B": 0, "new_bonds_angstrom": {"S43–O211": 1.58, "Al90–O211": 1.92, "Al99–O135": 2.12}}, {"eV_higher": 0.6, "net_spin_moment_mu_B": 0, "new_bonds_angstrom": {"S4–O211": 1.57, "Al82–O211": 1.92}}, {"eV_higher": 0.77, "net_spin_moment_mu_B": 0, "new_bonds_angstrom": {"S43–O211": 1.68, "H205–O211": 1.04}, "broken_bonds_angstrom": {"O146–H205": 1.44}}]}}], "to_add_to_HSE06's_formation_energies_eV": {"with O from amorphous Al₂O₃ that is in equilibrium with the element Al": 5.04}, "charges_tried_and_not_held": {"HSE06": {"+1": "a hole lay in the stack's own filled states, wholly or in part"}}, "agreement_of_the_functionals": {"formation_energies_of_one_sign": "3 of 3"}, "run_times": ["r²SCAN relaxation in our DFT code, 2 runs (210 to 211 atoms): 71 to 392 s each on 16 vCPUs (AMD EPYC, AMD EPYC 9755).", "search of the defect's forms with the learned potential PET-MAD, 2 runs (211 atoms): 289 to 312 s each on 16 vCPUs (AMD EPYC).", "r²SCAN single point with a search for lower states in our DFT code (210 atoms): 210 s on 16 vCPUs (AMD EPYC).", "r²SCAN rough single points on the proposed forms in our DFT code, 4 runs (211 atoms): 58 to 119 s each on 16 vCPUs (Intel Xeon 6975P-C, Intel Xeon Platinum 8488C).", "r²SCAN relaxation in our DFT code, 33 runs (210 to 211 atoms): 12 to 36 s each on one H100.", "relaxations with a learned potential, and not DFT, 4 runs (211 atoms): 11 to 22 s each on one shared H100.", "r²SCAN single point with a search for lower states in our DFT code, 4 runs (211 atoms): 13 to 18 s each on one H100.", "HSE06 relaxation in our DFT code (210 atoms): 489 s on 16 vCPUs (AMD EPYC).", "HSE06 single point with a search for lower states in our DFT code (210 atoms): 40 s on one H200.", "HSE06 relaxation in our DFT code, 8 runs (211 to 421 atoms): 16 to 194 s each on one H100.", "HSE06 single point with a search for lower states in our DFT code, 4 runs (211 atoms): 33 to 47 s each on one H100.", "HISS single point with a search for lower states in our DFT code, 3 runs (211 atoms): 50 to 57 s each on one H100.", "HISS single point with a search for lower states in our DFT code (210 atoms): 93 s on one H200.", "TASK single point with a search for lower states in our DFT code, 3 runs (211 atoms): 12 to 19 s each on one H100.", "TASK single point with a search for lower states in our DFT code (210 atoms): 315 s on 16 vCPUs (AMD EPYC).", "HSE06 relaxation in our DFT code (420 atoms): 94 s on one H200."]}